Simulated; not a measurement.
{"material": "amorphous Al₆₀La₄₀ oxide", "family": "amorphous high-κ oxides", "design": {"base": "La", "second": "Al", "second_percent": 60, "third": null, "third_percent": 0, "fourth": null, "fourth_percent": 0, "nitrogen": 0}, "nominal_atomic_percent": {"Al": 24.0, "La": 16.0, "O": 60.0}, "method": "One cell of this glass, which learned potentials quenched from the melt and DFT then relaxed. One cell's values scatter about the glass's. Springs kept the hot anions from pairing. So fast a quench leaves more disorder than a real glass has, and the composition may really crystallise or unmix. VASP then calculated the cells in r²SCAN+rVV10 at one k-point, without spin. A cell counts as relaxed if no force is over 0.15 eV/Å. A learned potential proposes how the ions follow a strain or a field, and directions in which it slides are pinned. That can leave one cell's modulus a fifth too high. The moduli are Voigt's averages, an upper bound. Neighbours are counted within 1.32 times the cation's usual distance to its three nearest anions, and their means are over the cations. The mean bond length averages each kind of bond's median. The formation energy is from the elements' crystals and molecules, whose runs had their own cutoff and k-meshes, with no correction. The electrons' responses are plain r²SCAN's. The spectrum is of independent electrons on a finer mesh, with the empty bands raised by HSE06's shift. Tauc's line is fitted where α is 30,000 to 200,000 per cm, and no gap is given where it ends well below the cells' lowest transitions. The index is at 633 nm, from ε∞ in a finite field, with that spectrum's dispersion.", "check_against_measurements": {"summary": "Against measurements on dense films and bulk glasses of oxides and oxynitrides, this method's mean error, and its root-mean-square error in a change, were: density 1% low and 5% (45 cases); Young's modulus 18% low and 21% (29 cases); index 1% high and 3% (34 cases); dielectric constant κ 3% low and 37% (76 cases); Tauc gap 13% low and 23% (31 cases, and 1 with no value). Over amorphous materials of all sorts, they were 1% high and 2% for 50 bond lengths, and 1% high and 13% for 53 coordination numbers. No formation energy or thermal conductivity was compared.", "properties": {"density": {"bar": "met", "least_change_taken_as_resolved": "12%"}, "Young's modulus": {"bar": "missed, with an error in a change of 21% (23% among films), against a bar of 11% and 64% for predicting no change", "least_change_taken_as_resolved": "26%"}, "refractive index": {"bar": "missed, with an error in a change of 4.1% among films, against a bar of 3.5% and 19% for predicting no change", "least_change_taken_as_resolved": "7%"}, "dielectric constant κ": {"bar": "missed, with an error in a change of 37% (45% among films), against a bar of 15% and 90% for predicting no change", "least_change_taken_as_resolved": "57%"}, "Tauc gap": {"bar": "missed, with an error in a change of 23%, against a bar of 9% and 39% for predicting no change", "least_change_taken_as_resolved": "26%"}, "mean bond length": {"bar": "missed, with an error in a change of 2.7% among films, against a bar of 2% and 22% for predicting no change", "least_change_taken_as_resolved": "4%"}, "mean coordination number": {"bar": "missed, with an error in a change of 13% (15% among films), against a bar of 10% and 69% for predicting no change", "least_change_taken_as_resolved": "17%"}}}, "atoms_in_the_cell": {"Al": 24, "La": 16, "O": 60}, "density_g_per_cm3": 4.762, "youngs_modulus_gpa": 98.542, "mean_coordination": 5.525, "mean_bond_length_angstrom": 2.195, "formation_energy_ev_per_atom": -3.481, "bulk_modulus_gpa": 86.364, "shear_modulus_gpa": 37.616, "failures": [], "structure_from_the_learned_potential": {"cubic_cell_side_angstrom": 11.007, "positions_angstrom": {"Al": [[6.211, 5.63, 0.549], [0.432, 3.031, 10.177], [9.331, 3.493, 8.256], [1.475, 0.366, 7.84], [1.579, 0.078, 10.882], [7.183, 9.414, 5.763], [0.386, 10.58, 3.578], [5.768, 0.074, 10.241], [3.448, 6.23, 8.016], [10.592, 5.701, 3.773], [8.341, 2.1, 5.847], [4.186, 6.135, 2.397], [5.291, 8.68, 0.959], [10.187, 9.665, 6.461], [9.197, 0.398, 8.554], [5.806, 3.512, 6.382], [2.362, 5.429, 10.771], [6.498, 0.702, 7.727], [1.329, 3.567, 7.429], [6.79, 5.45, 8.717], [9.784, 10.046, 0.539], [3.306, 10.565, 2.245], [10.962, 2.66, 4.588], [5.994, 6.64, 6.127]], "La": [[1.908, 8.183, 5.531], [7.612, 2.553, 10.781], [7.821, 8.531, 9.36], [0.552, 8.357, 9.276], [6.854, 0.536, 2.783], [10.144, 1.946, 1.889], [4.066, 9.433, 8.121], [7.394, 4.424, 3.575], [3.086, 1.283, 4.974], [9.582, 5.946, 0.169], [4.14, 3.074, 8.874], [8.369, 8.241, 2.954], [3.916, 2.882, 1.539], [1.571, 7.793, 1.83], [3.088, 4.794, 4.935], [9.503, 6.451, 6.736]], "O": [[4.412, 7.109, 6.759], [9.038, 3.605, 6.561], [2.759, 0.673, 1.009], [9.598, 7.046, 9.039], [9.667, 10.048, 9.624], [4.128, 2.923, 6.23], [5.39, 4.763, 7.906], [2.957, 3.079, 3.531], [7.798, 10.157, 4.321], [2.08, 3.688, 10.518], [8.225, 0.763, 7.009], [6.566, 9.37, 1.901], [7.22, 6.618, 7.443], [5.24, 6.951, 1.254], [2.826, 5.567, 1.444], [4.825, 0.603, 8.833], [7.305, 0.176, 9.284], [4.418, 0.545, 3.185], [8.712, 0.506, 0.756], [10.211, 10.253, 2.355], [1.099, 3.167, 5.773], [0.471, 1.399, 10.799], [8.585, 9.042, 6.834], [6.655, 7.871, 5.083], [0.803, 1.278, 3.781], [2.057, 10.503, 9.267], [10.184, 3.68, 0.248], [5.976, 10.238, 6.795], [2.463, 10.518, 6.614], [8.986, 8.422, 0.58], [0.053, 8.203, 6.972], [1.011, 6.575, 10.781], [9.394, 2.014, 9.139], [2.033, 9.905, 3.345], [10.595, 6.745, 2.362], [10.758, 0.025, 7.474], [8.192, 4.463, 9.146], [10.637, 3.979, 3.453], [3.639, 5.832, 9.684], [3.662, 9.096, 1.393], [2.439, 7.735, 8.033], [5.134, 4.697, 2.687], [0.67, 9.634, 0.373], [3.297, 6.919, 3.69], [8.994, 6.152, 4.43], [1.925, 2.044, 8.095], [6.782, 2.544, 5.14], [0.033, 3.956, 8.569], [7.684, 5.631, 1.541], [5.484, 9.333, 10.299], [10.908, 9.6, 4.903], [9.428, 1.823, 4.537], [5.714, 1.194, 0.536], [5.645, 4.045, 10.933], [7.839, 2.662, 2.113], [0.772, 6.194, 4.993], [6.319, 2.453, 7.772], [2.522, 4.848, 7.389], [5.845, 5.047, 5.387], [6.768, 6.504, 10.113]]}}, "structure_relaxed_by_dft": {"cubic_cell_side_angstrom": 11.013, "positions_angstrom": {"Al": [[6.208, 5.625, 0.56], [0.43, 3.023, 10.181], [9.337, 3.5, 8.277], [1.474, 0.37, 7.848], [1.583, 0.075, 10.894], [7.197, 9.418, 5.766], [0.386, 10.571, 3.582], [5.771, 0.067, 10.247], [3.443, 6.244, 8.023], [10.599, 5.702, 3.768], [8.35, 2.115, 5.855], [4.193, 6.143, 2.405], [5.289, 8.675, 0.95], [10.201, 9.656, 6.463], [9.212, 0.402, 8.556], [5.804, 3.514, 6.379], [2.36, 5.426, 10.781], [6.502, 0.711, 7.739], [1.326, 3.572, 7.433], [6.785, 5.453, 8.73], [9.795, 10.053, 0.534], [3.31, 10.557, 2.257], [10.972, 2.662, 4.584], [5.992, 6.647, 6.124]], "La": [[1.933, 8.185, 5.526], [7.607, 2.545, 10.789], [7.824, 8.537, 9.365], [0.546, 8.362, 9.279], [6.855, 0.533, 2.787], [10.145, 1.95, 1.893], [4.068, 9.463, 8.117], [7.404, 4.424, 3.576], [3.087, 1.284, 4.971], [9.586, 5.95, 0.157], [4.152, 3.094, 8.875], [8.389, 8.252, 2.945], [3.912, 2.886, 1.527], [1.562, 7.785, 1.835], [3.064, 4.801, 4.938], [9.501, 6.448, 6.738]], "O": [[4.398, 7.104, 6.747], [9.034, 3.627, 6.579], [2.759, 0.665, 1.027], [9.605, 7.047, 9.037], [9.679, 10.061, 9.633], [4.12, 2.933, 6.224], [5.392, 4.77, 7.899], [2.961, 3.084, 3.523], [7.831, 10.158, 4.325], [2.085, 3.679, 10.542], [8.231, 0.787, 7.024], [6.566, 9.372, 1.891], [7.209, 6.633, 7.459], [5.245, 6.951, 1.26], [2.832, 5.582, 1.447], [4.838, 0.617, 8.839], [7.311, 0.178, 9.295], [4.431, 0.525, 3.198], [8.715, 0.502, 0.765], [10.221, 10.243, 2.353], [1.094, 3.167, 5.776], [0.469, 1.392, 10.814], [8.593, 9.049, 6.848], [6.658, 7.88, 5.087], [0.796, 1.265, 3.79], [2.058, 10.516, 9.277], [10.188, 3.678, 0.249], [5.992, 10.249, 6.803], [2.467, 10.543, 6.615], [8.998, 8.423, 0.561], [0.06, 8.192, 6.971], [1.011, 6.577, 10.785], [9.416, 2.017, 9.15], [2.037, 9.899, 3.357], [10.591, 6.751, 2.355], [10.767, 0.016, 7.476], [8.19, 4.467, 9.16], [10.654, 3.98, 3.445], [3.637, 5.815, 9.685], [3.661, 9.091, 1.392], [2.455, 7.759, 8.058], [5.147, 4.702, 2.664], [0.675, 9.637, 0.376], [3.309, 6.929, 3.703], [8.999, 6.144, 4.433], [1.908, 2.052, 8.114], [6.785, 2.544, 5.15], [0.034, 3.966, 8.583], [7.69, 5.63, 1.545], [5.485, 9.329, 10.294], [10.916, 9.583, 4.901], [9.425, 1.849, 4.534], [5.703, 1.198, 0.53], [5.642, 4.045, 10.922], [7.824, 2.657, 2.109], [0.796, 6.202, 4.963], [6.308, 2.463, 7.781], [2.503, 4.87, 7.388], [5.867, 5.049, 5.387], [6.772, 6.505, 10.131]]}}, "run_times": ["melt and quench on the learned potential PET-MAD-S 1.6 (with VASP's single points, to correct its pressure), 6 runs (100 atoms): 3,745 to 7,754 s each on 4 vCPUs (AMD EPYC, Intel Xeon).", "r²SCAN+rVV10 relaxation in VASP, 6 runs (100 atoms): 420 to 1,288 s each on 16 vCPUs (AMD EPYC, Intel Xeon).", "r²SCAN response to a field in VASP, 4 runs (100 atoms): 1,609 to 2,269 s each on 16 vCPUs (AMD EPYC).", "r²SCAN+rVV10 force constants in VASP, 4 runs (100 atoms): 622 to 1,197 s each on 16 vCPUs (AMD EPYC, Intel Xeon).", "r²SCAN+rVV10 elastic constants in VASP, 6 runs (100 atoms): 1,214 to 2,433 s each on 16 vCPUs (AMD EPYC, Intel Xeon).", "HSE06 levels in VASP, 4 runs (100 atoms): 202 to 430 s each on 16 vCPUs (AMD EPYC, Intel Xeon).", "r²SCAN optical spectrum in VASP, 4 runs (100 atoms): 688 to 1,226 s each on 16 vCPUs (AMD EPYC)."]}